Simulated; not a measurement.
{"material": "amorphous SiO₂/largely crystalline HfO₂ with an oxide layer of 75% Zr and 25% Hg", "family": "dipole layers between amorphous silica and largely crystalline hafnia", "design": {"dopant": "Zr", "codopant": "Hg", "share": 25}, "added_cations_1e14_per_cm2": {"Hg": 1.81, "Zr": 5.44}, "method": "Learned potentials made this structure. NEP89 quenched the two films, and PET-MAD relaxed them, and then, with every mass set to 25 u, melted the middle of the stack at 5000 K, held it at 3200 K for 4.5 ps, cooled it to 1400 K in 9 ps and then to 100 K, and relaxed it. r²SCAN at 500 eV (PAW, Γ point, dipole correction) then relaxed it for up to 12 steps, towards 0.12 eV/Å. Atoms tagged 0 stayed where the potentials put them, and those tagged 2 moved as one body. The undoped stacks' and crystalline oxides' values were calculated beforehand in the DFT code, with the same PAW files. A threshold shift is the vacuum step of a blank, which is the same stack with a layer of HfO₂, less this stack's.", "check_against_measurements": "This method missed its check: for six elements, differences between mean shifts were 0.32 V off, where 0.25 was allowed and predicting no change gives 0.44. That supports a large change's direction, and not its size. The other quantities are unchecked. No measured shift was compared for Hg. No measured shift was compared for Zr.", "limits": "There is no silicon channel, gate metal or fixed charge, and the layer was put at the interface by hand. The potentials have no explicit long-range electrostatics. PET-MAD's energies favour large dipoles more than r²SCAN's do, so it probably exaggerates differences between layers. The slab's free faces can set its gap. The melt's height is fixed by an assumed volume for each oxide, which the added thickness mostly repeats.", "note": "This is one small glass. Its step scatters from glass to glass by 0.6 to 1.2 V, depending on the layer, so only the mean of many is a prediction. A state's shares are as the DFT code divides it among the atoms, and another division would give other shares.", "zero_of_the_shifts": "The blank only adds HfO₂ to HfO₂, which should shift nothing, yet its vacuum step lies 0.26 ± 0.05 V from that of the stack with no layer, for an unknown cause. So the zero of these shifts is unsure by about that much, and those from the blank were mostly more negative than the measured ones.", "threshold_shift_of_all_cells_V": {"mean": -0.465, "standard_error": 0.078, "cells": 104, "mean_from_the_stack_with_no_layer": -0.166}, "left_out_of_the_mean_because": "the gap was under 0.2 eV", "r2SCAN": {"vacuum_step_hafnia_less_silica_eV": 0.007, "slab_gap_eV": 0.099, "highest_filled_state_shares": {"Si": 0.0, "O": 0.94, "Hf": 0.05, "Hg": 0.0, "Zr": 0.0}, "lowest_empty_state_shares": {"Si": 0.01, "O": 0.42, "Hf": 0.01, "Hg": 0.54, "Zr": 0.02}, "threshold_shift_V": -0.628, "largest_force_left_eV_per_angstrom": 0.224, "dopants": {"Hg": {"effective_coordination_number": 3.62, "oxygen_bond_angstrom": 2.349, "share_of_its_oxygens_on_Si": 0.62, "share_of_its_oxygens_on_Hf": 0.38}, "Zr": {"effective_coordination_number": 4.48, "oxygen_bond_angstrom": 2.044, "share_of_its_oxygens_on_Si": 0.41, "share_of_its_oxygens_on_Hf": 0.56}}, "Si_O_Si_bridges": 41, "oxygens_on_one_Si": 14, "O_O_bonds": 0}, "structure_from_the_learned_potentials": {"cell_angstrom": [10.5, 10.5, 30.0], "elements": "Si O O Si Si O O O O Si O O O Si O Si O Si O O O O Si O Si Si Si Si O O Si O O O Si Si Si Si O O O O Si O O O Si O O O O O O O O Si O O O O O O O O O Si O Si O Si O Si O O O Hf O O Hf O Hf Hf Hf O O Hf Hf O Hf O O O Hf O Hf O O O O O Hf Hf O O Hf O Hf O O O O O O Hf Hf O O Hf O O O O O Hf O Hf O O O Hf O Hf O O O Hf Hf O O Hf O O O O O Hg O Zr Hg O O O O O Zr O Zr Zr O Zr O O O Zr O O", "tags": "0111101011101010110111000111001100110100100001010011111111011110001000012122112121212112222112111121222122111121111221221211222222122112121121211111111111111111111111", "positions_angstrom": [[6.169, 8.598, 8.844], [1.828, 10.146, 11.165], [9.719, 3.229, 9.903], [0.637, 9.057, 11.055], [8.327, 6.476, 12.219], [3.147, 6.063, 7.084], [3.087, 5.824, 11.517], [7.966, 6.501, 6.341], [5.643, 8.232, 10.333], [8.738, 0.071, 11.853], [7.786, 0.537, 15.904], [3.481, 0.656, 8.504], [8.4, 5.031, 11.42], [1.668, 5.991, 7.775], [7.348, 9.743, 11.835], [1.436, 3.488, 6.475], [2.311, 9.634, 13.718], [2.131, 0.335, 12.614], [7.749, 8.847, 9.035], [2.138, 3.193, 16.169], [5.088, 1.314, 10.498], [1.245, 7.658, 11.558], [9.06, 3.06, 6.821], [9.16, 4.525, 7.465], [2.323, 1.757, 8.692], [9.794, 4.218, 11.168], [3.529, 4.725, 12.667], [1.714, 6.289, 10.835], [2.502, 4.258, 5.462], [5.231, 5.897, 5.684], [9.03, 8.038, 9.584], [8.798, 1.182, 13.042], [0.892, 1.212, 9.213], [1.892, 6.64, 9.254], [6.216, 8.526, 11.85], [10.098, 2.116, 13.483], [6.396, 6.218, 6.828], [7.87, 9.456, 15.64], [6.425, 4.864, 7.766], [9.197, 1.808, 7.854], [9.026, 8.986, 14.534], [5.918, 7.503, 7.684], [6.14, 3.351, 7.189], [2.119, 2.193, 7.139], [5.834, 2.175, 8.258], [2.902, 2.686, 9.917], [3.899, 4.96, 6.112], [6.837, 7.122, 12.426], [10.445, 3.09, 5.881], [4.702, 3.563, 6.44], [4.983, 8.977, 12.768], [3.318, 1.361, 12.34], [0.516, 5.229, 10.941], [10.088, 3.347, 12.466], [4.455, 3.624, 11.821], [3.929, 2.265, 11.148], [2.22, 3.993, 13.218], [0.865, 1.127, 13.231], [7.493, 2.953, 6.306], [4.449, 5.321, 13.836], [8.911, 7.499, 11.088], [10.398, 8.932, 9.606], [9.431, 0.596, 20.78], [9.209, 6.753, 8.672], [0.376, 6.528, 6.854], [5.028, 0.92, 8.923], [10.032, 9.593, 12.133], [9.854, 1.72, 9.337], [5.696, 10.062, 8.423], [9.309, 6.097, 7.224], [1.32, 4.409, 7.835], [2.187, 7.325, 16.29], [7.31, 10.185, 22.72], [9.056, 2.76, 17.316], [2.056, 2.45, 24.486], [5.561, 3.821, 23.01], [2.408, 6.429, 20.141], [0.299, 8.783, 18.914], [3.812, 6.405, 24.113], [2.038, 8.856, 20.877], [2.06, 3.82, 23.013], [3.823, 2.019, 16.379], [9.06, 9.071, 23.013], [7.531, 0.793, 18.663], [5.563, 5.259, 24.536], [5.701, 10.326, 19.11], [0.481, 7.46, 20.403], [7.309, 7.659, 22.529], [0.312, 6.406, 24.113], [0.307, 7.658, 22.528], [9.06, 7.701, 24.486], [5.563, 8.914, 20.931], [0.466, 2.108, 16.809], [5.562, 0.01, 24.536], [1.956, 4.857, 18.933], [0.042, 0.822, 18.537], [5.324, 6.491, 20.323], [7.054, 3.663, 18.39], [2.057, 7.7, 24.488], [3.862, 9.204, 18.863], [2.059, 9.07, 23.014], [7.312, 6.406, 24.112], [3.805, 7.658, 22.53], [8.47, 8.44, 16.794], [0.31, 1.157, 24.111], [0.31, 10.184, 22.722], [0.228, 2.11, 20.364], [0.049, 5.773, 19.476], [2.142, 1.078, 20.163], [0.19, 0.344, 15.871], [0.306, 2.408, 22.526], [5.414, 3.327, 16.06], [2.368, 1.049, 17.421], [9.048, 4.41, 18.69], [7.16, 7.483, 20.435], [9.06, 0.009, 24.536], [3.804, 2.408, 22.527], [5.666, 4.819, 19.192], [0.312, 4.935, 22.723], [2.061, 0.008, 24.537], [1.979, 3.635, 20.867], [5.558, 2.451, 24.482], [7.658, 5.824, 19.471], [3.824, 7.855, 20.422], [2.063, 5.258, 24.538], [3.811, 1.157, 24.111], [9.057, 2.451, 24.482], [3.81, 4.934, 22.723], [5.558, 7.701, 24.484], [9.06, 3.822, 23.01], [9.532, 5.432, 16.919], [7.311, 1.158, 24.109], [3.81, 10.184, 22.723], [9.314, 3.541, 20.595], [3.727, 3.717, 18.804], [5.56, 9.072, 23.012], [3.743, 2.446, 20.447], [7.306, 2.41, 22.526], [5.306, 3.757, 20.9], [9.062, 9.998, 19.242], [9.061, 5.26, 24.536], [9.083, 8.362, 20.802], [7.311, 4.937, 22.72], [7.227, 8.89, 19.074], [4.143, 0.592, 15.085], [1.066, 4.804, 14.811], [5.087, 1.02, 20.438], [4.458, 9.2, 14.655], [6.841, 3.326, 13.447], [4.98, 5.802, 17.607], [5.212, 1.132, 17.618], [7.053, 5.973, 15.493], [2.131, 6.104, 17.333], [10.167, 2.76, 14.939], [8.869, 6.721, 15.643], [9.023, 0.781, 10.391], [0.554, 9.324, 14.875], [5.247, 5.384, 15.713], [1.851, 8.89, 16.65], [1.914, 10.118, 18.704], [0.612, 3.368, 18.592], [0.854, 7.133, 15.257], [3.65, 7.413, 15.523], [7.159, 2.035, 17.105], [6.339, 8.996, 15.262], [9.129, 6.323, 13.596]]}, "structure_after_r2SCAN": {"cell_angstrom": [10.5, 10.5, 30.0], "elements": "Si O O Si Si O O O O Si O O O Si O Si O Si O O O O Si O Si Si Si Si O O Si O O O Si Si Si Si O O O O Si O O O Si O O O O O O O O Si O O O O O O O O O Si O Si O Si O Si O O O Hf O O Hf O Hf Hf Hf O O Hf Hf O Hf O O O Hf O Hf O O O O O Hf Hf O O Hf O Hf O O O O O O Hf Hf O O Hf O O O O O Hf O Hf O O O Hf O Hf O O O Hf Hf O O Hf O O O O O Hg O Zr Hg O O O O O Zr O Zr Zr O Zr O O O Zr O O", "tags": "0111101011101010110111000111001100110100100001010011111111011110001000012122112121212112222112111121222122111121111221221211222222122112121121211111111111111111111111", "positions_angstrom": [[6.169, 8.598, 8.844], [1.754, 10.187, 11.185], [9.696, 3.233, 9.906], [0.592, 9.07, 11.086], [8.282, 6.498, 12.199], [3.147, 6.063, 7.084], [3.045, 5.792, 11.448], [7.966, 6.501, 6.341], [5.622, 8.245, 10.326], [8.697, 0.1, 11.858], [7.637, 0.517, 15.991], [3.481, 0.656, 8.504], [8.31, 4.994, 11.477], [1.668, 5.991, 7.775], [7.306, 9.772, 11.831], [1.436, 3.488, 6.475], [2.246, 9.668, 13.72], [2.062, 0.371, 12.628], [7.749, 8.847, 9.035], [2.042, 3.273, 16.128], [5.076, 1.296, 10.507], [1.228, 7.674, 11.567], [9.06, 3.06, 6.821], [9.16, 4.525, 7.465], [2.323, 1.757, 8.692], [9.744, 4.223, 11.17], [3.51, 4.743, 12.604], [1.658, 6.306, 10.822], [2.502, 4.258, 5.462], [5.231, 5.897, 5.684], [9.026, 8.039, 9.574], [8.723, 1.242, 13.03], [0.892, 1.212, 9.213], [1.892, 6.64, 9.254], [6.168, 8.566, 11.844], [10.032, 2.15, 13.501], [6.396, 6.218, 6.828], [7.709, 9.45, 15.654], [6.425, 4.864, 7.766], [9.197, 1.808, 7.854], [8.924, 9.04, 14.578], [5.918, 7.503, 7.684], [6.14, 3.351, 7.189], [2.119, 2.193, 7.139], [5.834, 2.175, 8.258], [2.906, 2.694, 9.92], [3.899, 4.96, 6.112], [6.798, 7.153, 12.403], [10.445, 3.09, 5.881], [4.702, 3.563, 6.44], [4.92, 9.025, 12.742], [3.262, 1.385, 12.344], [0.43, 5.278, 10.943], [10.09, 3.363, 12.46], [4.489, 3.596, 11.838], [3.915, 2.241, 11.145], [2.267, 4.03, 13.271], [0.801, 1.152, 13.276], [7.493, 2.953, 6.306], [4.556, 5.403, 13.658], [8.898, 7.48, 11.071], [10.382, 8.942, 9.628], [9.343, 0.77, 20.827], [9.209, 6.753, 8.672], [0.376, 6.528, 6.854], [5.028, 0.92, 8.923], [9.974, 9.6, 12.164], [9.854, 1.72, 9.337], [5.696, 10.062, 8.423], [9.309, 6.097, 7.224], [1.32, 4.409, 7.835], [2.063, 7.383, 16.258], [7.198, 10.377, 22.747], [8.983, 2.856, 17.343], [1.945, 2.641, 24.512], [5.449, 4.013, 23.037], [2.291, 6.625, 20.142], [0.199, 8.932, 18.921], [3.7, 6.596, 24.14], [1.922, 9.053, 20.864], [1.948, 4.011, 23.04], [3.72, 2.091, 16.377], [8.948, 9.263, 23.04], [7.433, 0.957, 18.766], [5.451, 5.451, 24.563], [5.581, 10.466, 19.15], [0.374, 7.622, 20.431], [7.197, 7.851, 22.556], [0.2, 6.598, 24.14], [0.195, 7.85, 22.555], [8.948, 7.892, 24.513], [5.461, 9.103, 20.931], [0.385, 2.206, 16.857], [5.45, 0.201, 24.563], [1.849, 5.006, 19.001], [-0.041, 0.955, 18.57], [5.212, 6.676, 20.304], [6.933, 3.843, 18.3], [1.945, 7.891, 24.515], [3.763, 9.367, 18.873], [1.947, 9.262, 23.041], [7.2, 6.598, 24.139], [3.693, 7.85, 22.556], [8.203, 8.336, 16.762], [0.198, 1.348, 24.138], [0.198, 10.375, 22.749], [0.134, 2.28, 20.415], [-0.058, 5.946, 19.456], [2.039, 1.272, 20.179], [0.086, 0.427, 15.901], [0.194, 2.599, 22.553], [5.323, 3.507, 15.781], [2.299, 1.142, 17.42], [8.948, 4.57, 18.712], [7.052, 7.656, 20.465], [8.948, 0.201, 24.563], [3.692, 2.599, 22.554], [5.604, 4.968, 19.254], [0.2, 5.127, 22.75], [1.949, 0.2, 24.564], [1.872, 3.835, 20.866], [5.446, 2.642, 24.509], [7.558, 5.959, 19.525], [3.721, 8.029, 20.468], [1.951, 5.45, 24.565], [3.699, 1.348, 24.138], [8.946, 2.642, 24.509], [3.699, 5.126, 22.75], [5.446, 7.892, 24.511], [8.949, 4.013, 23.037], [9.414, 5.505, 16.882], [7.199, 1.349, 24.136], [3.698, 10.375, 22.75], [9.2, 3.699, 20.565], [3.656, 3.91, 18.813], [5.448, 9.263, 23.039], [3.644, 2.639, 20.489], [7.194, 2.602, 22.553], [5.224, 3.925, 20.914], [8.974, 10.155, 19.327], [8.95, 5.451, 24.563], [8.98, 8.535, 20.81], [7.199, 5.128, 22.747], [7.136, 9.044, 19.073], [4.062, 0.672, 15.075], [0.982, 4.851, 14.797], [4.941, 1.19, 20.423], [4.313, 9.283, 14.606], [6.348, 3.973, 13.756], [4.984, 6.008, 17.624], [5.14, 1.33, 17.618], [6.913, 5.916, 15.293], [2.097, 6.183, 17.312], [10.054, 2.83, 14.943], [8.766, 6.757, 15.606], [9.02, 0.785, 10.395], [0.452, 9.421, 14.903], [5.034, 5.734, 15.768], [1.795, 8.954, 16.585], [1.812, 10.27, 18.813], [0.524, 3.513, 18.597], [0.736, 7.169, 15.24], [3.544, 7.402, 15.444], [7.134, 2.104, 17.199], [6.183, 8.999, 15.213], [9.076, 6.334, 13.571]]}, "run_times": ["melt and quench of 2 cells with the learned potential PET-MAD, 64 runs (166 atoms): 2,075 to 6,027 s each on 4 vCPUs (AMD EPYC, Intel Xeon).", "r²SCAN relaxation, 120 runs (166 atoms): 161 to 1,134 s each on 16 vCPUs (AMD EPYC, Intel Xeon).", "HSE06 single point, 3 runs (166 atoms): 475 to 554 s each on 16 vCPUs (AMD EPYC)."]}